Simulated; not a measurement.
{"formula": "Re3Se4Br", "space_group": "P2_1/c", "property": "spin–orbit splittings at the band edges", "method": {"name": "r²SCAN with spin–orbit coupling", "program": "dft", "known_error": "In our tests on 11 semiconductors with no atom heavier than tellurium, r²SCAN's split-off energies were typically 5% under the measured ones (in Carrier and Wei, arXiv:cond-mat/0403409), while its gaps are usually too narrow, and its spin splittings have had only one test against measurement (Sakano et al., arXiv:1205.3005)."}, "notes": ["The bands, and so the gap, were made self-consistent with spin–orbit coupling, with no atom moved.", "The crystal has an inversion, which with time reversal keeps every level twofold, so no band's spins are split.", "Coordinates of k are in the reciprocal axes of the conventional cell.", "The remaining notes are on the crystal's structure and ground state.", "The gap in r²SCAN is typically 20 to 30% too narrow, by our tests.", "With spin–orbit coupling a gap in r²SCAN is usually too narrow, so it needn't be nearer the real one than the gap without."], "caution": "The crystal's structure or ground state is in some doubt; see the notes after the results.", "values": {"r²SCAN_gap_without_the_coupling_eV": 1.66, "r²SCAN_gap_with_the_coupling_eV": 1.5, "valence_top_at": "near k = (0.13, 0, 0.25)", "conduction_bottom_at": "zone-boundary point k = (0.5, 0, 0)", "valence_spin_splitting_meV": 0, "valence_spin_splitting_coefficient_α_eV_Å": 0, "conduction_spin_splitting_meV": 0, "conduction_spin_splitting_coefficient_α_eV_Å": 0}, "structure": {"cell": {"a": 6.646, "b": 11.925, "c": 11.557, "beta": 113.13}, "sites": [["Re", "4e", 0.029, 0.1391, 0.4358], ["Re", "4e", 0.0271, 0.0696, 0.649], ["Re", "4e", 0.298, 0.5189, 0.0604], ["Se", "4e", 0.2364, 0.7175, 0.9798], ["Se", "4e", 0.2756, 0.0532, 0.3392], ["Se", "4e", 0.2873, 0.585, 0.2646], ["Se", "4e", 0.3437, 0.1793, 0.6423], ["Br", "4e", 0.0848, 0.1542, 0.8705]], "relaxed_in": "r²SCAN", "starting_structure": "a measured one from the Crystallography Open Database"}, "ground_state": {"method": "r²SCAN", "program": "dft", "energy_above_hull_meV_per_atom": 0, "magnetic_order": "none"}, "notes_on_the_results": {"notes": ["Without the coupling, neither edge is a threefold level that lies clear of the other bands, so no split-off energy is given.", "The remaining notes are on the crystal's structure and ground state.", "Its volume ends 7% larger than in the measured structure from which it began, which is beyond the usual error.", "Learned potentials relaxed some other structures of this formula and put them higher, and DFT didn't calculate them, so one may still be lower.", "The ground state's band edges weren't searched for again with spin–orbit coupling, so its gap with that may be too wide."]}, "run_times": {"this_property": ["r²SCAN+SOC single point with band energies (32 atoms, 12 k-points, with a search for the band edges over many further k-points): 72 s on 16 vCPUs (AMD EPYC)."]}}